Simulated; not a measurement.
{"formula": "Cs4AgI2Cl", "space_group": "P2/m", "property": "orbital make-up of the electronic states", "method": {"name": "r²SCAN+rVV10, with Löwdin's projections of the states", "program": "our DFT code", "known_error": "In our tests on 61 crystals, our DFT code and VASP agreed within 0.05 eV on a centre and 1 point on a share nine times in ten, but another choice of orbitals often changes a share by 10 to 60% of itself, and typically moves a centre by 0.1 eV, or by 0.3 for an early metal's d and 0.7 for a metal's p."}, "notes": ["Our DFT code projects the states on free atoms' orbitals, made orthogonal by Löwdin's method, and our own script averages over energy, so counts and shares are approximate.", "A shell's centre is the mean energy of the middle 80% of its filled states, over all its element's atoms, and its marks are the means around their 10% and 90% points. Its count includes its share of the bonds, so a formally empty shell has one too.", "Energies are from the valence-band top, and states are counted down to −12 eV, or −17 for Cs 5p, I 5p and Cl 3p. A shell may have gaps between its marks, so its centre is a mean and needn't be a level. Weight in a distant band can pull a mark far out, and the centre too.", "The shares of the highest filled and the lowest empty state are means over any states that are degenerate with them. Those within 0.3 eV can differ, since a flatter band nearby can outweigh that state.", "The empty d shell of Cs isn't projected on, so the other atoms' shares take in part of that weight.", "These states are calculated without spin–orbit coupling, which would split Cs 5p and I 5p.", "The remaining notes are on the crystal's structure and ground state.", "r²SCAN+rVV10 puts Cu's and Ag's filled d levels too high, so such a compound's gap is typically 1 to 2 eV too narrow, and can close."], "caution": "Some of these results are doubtful; see the notes after them.", "values": {"filled_shells": {"Cs 5p": {"electrons_per_atom": 6.0, "centre_eV": -8.62, "lower_mark_eV": -8.8, "upper_mark_eV": -8.5}, "Ag 4d": {"electrons_per_atom": 10.0, "centre_eV": -2.88, "lower_mark_eV": -2.9, "upper_mark_eV": -2.8}, "I 5p": {"electrons_per_atom": 5.7, "centre_eV": -2.1, "lower_mark_eV": -2.4, "upper_mark_eV": -1.9}, "Cl 3p": {"electrons_per_atom": 5.8, "centre_eV": -2.89, "lower_mark_eV": -3.0, "upper_mark_eV": -2.8}}, "shares_within_0.3_eV_of_the_valence_band_top_percent": {"I 5p": 3, "the rest": 96}, "shares_within_0.3_eV_of_the_conduction_band_bottom_percent": {"I 5p": 2, "Cl 3p": 1, "the rest": 97}, "shares_of_the_highest_filled_state_percent": {"I 5p": 3, "the rest": 97}, "shares_of_the_lowest_empty_state_percent": {"I 5p": 3, "the rest": 97}}, "structure": {"cell": {"a": 9.1, "b": 5.231, "c": 9.097, "beta": 109.26}, "sites": [["Cs", "2m", 0.2268, 0, 0.7332], ["Cs", "2n", 0.2331, 0.5, 0.2549], ["Ag", "1a", 0, 0, 0], ["I", "1e", 0.5, 0.5, 0], ["I", "1g", 0.5, 0, 0.5], ["Cl", "1f", 0, 0.5, 0.5]], "relaxed_in": "r²SCAN+rVV10", "starting_structure": "a calculated one from the Alexandria database"}, "ground_state": {"method": "r²SCAN+rVV10", "program": "our DFT code", "energy_above_hull_meV_per_atom": 104, "magnetic_order": "none"}, "notes_on_the_results": {"notes": ["The highest energy at which Cs 5p holds most of the states is −8.44 eV, and the next band begins 5.40 eV above that.", "The rest of the states lies in shells that aren't named, such as most elements' outer s, or in no orbital, as between the atoms. At the valence-band top and conduction-band bottom it is so large that the named shells are a poor description. Most metals' empty p shells aren't projected on, so their neighbours' counts and shares take in part of that weight."]}, "run_times": {"this_property": ["Our DFT code, r²SCAN+rVV10 single point with density of states (8 atoms, 45 k-points, 539-point k-mesh for the density of states): 30 s on 16 vCPUs (Intel Xeon)."]}}